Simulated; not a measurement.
{"formula": "Y5AgAu4", "space_group": "P4/mmm", "property": "plasma frequency and Fermi velocity", "method": {"name": "r²SCAN", "program": "The DFT code and BoltzTraP2 26.3.1", "known_error": "In our tests on 28 metals, its plasma frequencies missed the measured ones by 13% in the median and were mostly too high, most of all in the magnets Fe and FeSn, at 1.7 and 2.6 times the measured."}, "notes": ["BoltzTraP2 interpolated the bands from 255 irreducible k-points. The sums over the Fermi surface are at 300 K, without spin–orbit coupling. The plasma frequency is Drude's, unscreened. All electrons are taken to have one mean free path λ, which isn't calculated. Correlations that make electrons heavier are left out."], "structure": {"cell": {"a": 3.597, "c": 17.937}, "sites": [["Y", "1a", 0, 0, 0], ["Y", "2g", 0, 0, 0.1986], ["Y", "2g", 0, 0, 0.3968], ["Ag", "1d", 0.5, 0.5, 0.5], ["Au", "2h", 0.5, 0.5, 0.0999], ["Au", "2h", 0.5, 0.5, 0.3005]], "relaxed_in": "r²SCAN", "starting_structure": "a calculated one from the Alexandria database"}, "values": {"plasma_frequency_eV": 5.06, "rms_fermi_velocity_1e5_m_per_s": 6.63, "resistivity_times_mean_free_path_1e-16_ohm_m2": 13.2, "lowest_plasma_frequency_eV": 4.63, "highest_plasma_frequency_eV": 5.25, "resistivity_times_mean_free_path_along_best_axis_1e-16_ohm_m2": 12.0, "resistivity_times_mean_free_path_along_worst_axis_1e-16_ohm_m2": 16.5}, "ground_state": {"method": "r²SCAN", "program": "dft", "energy_above_hull_meV_per_atom": 29, "magnetic_order": "none"}, "notes_on_the_results": {"notes": ["The plasma frequency is 5.25 eV in the ab plane and 4.63 along c, with a root mean square of 5.06. On their own k-mesh, these sums have 0.52 states per eV and atom at the Fermi level.", "The resistivity times λ is 12.0 × 10⁻¹⁶ Ω m² in the ab plane and 16.5 along c, with a harmonic mean of 13.2."]}, "run_times": {"this_property": ["r²SCAN single point with band energies (10 atoms, 256 k-points, bands at 45 k-points): 23 s on 4 vCPUs (AMD EPYC).", "r²SCAN single point with band energies, 4 runs (10 atoms, 256 k-points): from 12 s (bands at 108 k-points) to 26 s (bands at 320 k-points) on 16 vCPUs (AMD EPYC), summing to 79 s.", "BoltzTraP2, band interpolation and Boltzmann transport, 3 runs (10 atoms): from 7 s (9 bands, 45 irreducible k-points) to 9 s (10 bands, 255 irreducible k-points) on 4 vCPUs (AMD EPYC), summing to 25 s.", "Together these used 24 vCPU-minutes."]}}